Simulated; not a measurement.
{"title": "HF adding across the Si–N back bond (to *NH) of (*N)₂(*NH)Si(OH), with a neighbouring group of the surface as the proton's relay, on β-Si₃N₄(0001) with 6.0 OH and 6.0 NH per nm²", "sort": "addition across a back bond", "process": "chemical etching, by neutral molecules or atoms in a vacuum, with no ions, light or solvent", "equation": "(*N)₂(*NH)Si(OH) + HF(g) → (*N)₂SiF(OH)···*NH₂", "notation": "A star marks an atom that is bound to the rest of the solid, a dot a dangling bond, and (g) one molecule or atom in the gas.", "surface": "β-Si₃N₄(0001) with 6.0 OH and 6.0 NH per nm².", "molecules": ["HF, hydrogen fluoride"], "series": [{"series": "A molecule breaks one of a surface atom's bonds (the proton's relay: a group of the surface; the surface: β-Si₃N₄(0001) with 6.0 OH and 6.0 NH per nm²; the site: 1; the bond: to *NH (a back bond); the atom's end groups: (OH); the atom's bonds to the solid: 3)", "what_changes": "the etchant", "here": "HF"}, {"series": "A molecule breaks one of a surface atom's bonds (the etchant: HF; the surface: β-Si₃N₄(0001) with 6.0 OH and 6.0 NH per nm²; the site: 1; the bond: to *NH (a back bond); the atom's end groups: (OH); the atom's bonds to the solid: 3)", "what_changes": "the proton's relay", "here": "a group of the surface"}, {"series": "A molecule breaks one of a surface atom's bonds (the etchant: HF; the proton's relay: a group of the surface; the surface: β-Si₃N₄(0001) with 6.0 OH and 6.0 NH per nm²; the site: 1; the atom's end groups: (OH); the atom's bonds to the solid: 3; the kind of bond: one to the solid)", "what_changes": "the bond", "here": "to *NH (a back bond)"}, {"series": "A molecule breaks one of a surface atom's bonds (the etchant: HF; the proton's relay: a group of the surface; the surface: β-Si₃N₄(0001) with 6.0 OH and 6.0 NH per nm²; the site: 1; the bond: to *NH (a back bond); the atom's bonds to the solid: 3)", "what_changes": "the atom's end groups", "here": "(OH)"}, {"series": "A molecule breaks one of a surface atom's bonds (the etchant: HF; the proton's relay: a group of the surface; the atom's end groups: (OH); the atom's bonds to the solid: 3; the kind of bond: one to the solid)", "what_changes": "the surface and its site, and where an atom has unlike bonds the one that breaks", "here": "β-Si₃N₄(0001) with 6.0 OH and 6.0 NH per nm²; site 1; (*N)₂(*NH)Si(OH); bond to *NH (a back bond)"}], "method": {"slab": "The slab was cut from the bulk crystal, with five atomic planes. Its lowest layers are held at the bulk's places, and their cut bonds are capped with H. Its top was annealed with the learned potential PET-MAD-S 1.6, and r²SCAN+rVV10 then chose among several forms. For this record DFT relaxed all but the 60 held atoms of the slab's 150 (Si₄₅N₆₀H₃₆O₉), in a periodic cell of 13.16 by 13.16 Å at 120° (1.50 nm²) that is 22.5 Å high. The cell's sides and the held atoms' places were set beforehand, with our DFT code, another plane-wave PAW code.", "dft": "Plane-wave PAW DFT in VASP 6.6.1, with a cutoff of 500 eV, the Γ point alone, Gaussian smearing of 0.01 eV and a dipole correction. Each gas is one molecule in a box, at the same cutoff. The PAW datasets are VASP's F_GW_new, H_GW, N_GW_new, O_GW_new and Si, whose projectors are applied in real space on slabs. Structures were converged on r²SCAN+rVV10's own forces, to 0.03 eV/Å unless a doubt says otherwise, by our optimiser, in which a learned potential only chooses the next point. A few later relaxations took BFGS steps instead. Each energy is then a single point from a fresh start, with its total moment held at a whole number. Where a closed shell on a slab had orbitals that polarise easily, or a narrow gap, a start with opposed moments was tried too, and a triplet if that won, if the gap was narrow or, in r²SCAN+rVV10, if one atom had filled and empty levels close together. A molecule with a small gap was tried at other total moments. Other methods began from r²SCAN+rVV10's moments, and on a slab kept an open shell's total. The lowest state is given, and that search can miss a lower one. The values in HSE06-D3(BJ), rev-vdW-DF2 and RPBE are such single points on r²SCAN+rVV10's structures, and not those methods' own minima or saddles. RPBE has no dispersion term, so can put a state that dispersion binds, as it does a large adsorbed molecule, far too high. Short launches in RPBE start each run, seed its spins, and print the charges of r²SCAN+rVV10's orbitals, which they then hold still. Their energies and forces, of which VASP can warn, aren't used. HSE06's exact exchange is on VASP's coarser grid (PRECFOCK = Fast), which by an estimate puts about 1% of such cases off by 0.02 to 0.05 eV, or over 10% of a small value.", "search": "Paths were searched with the potential PET-MAD (PET-MAD-S 1.6, learned from r²SCAN without spin), with D3(BJ) added. From 3 choices of reacting atoms it relaxed 152 poses with the bonds half made, tried to climb from 3 of them to saddles, and drove the bonds from 16 other starts, and found 15 paths, repeats included. 4 of the lowest paths were then tried in DFT. The record gives one that runs downhill from the gas if there is one, and otherwise the lowest, preferring those without side reactions. Each saddle has a negative curvature in DFT, and was followed down on both sides. A lower path, or another reaction altogether, may exist. Any barrier between the gas and the path's start wasn't searched for in DFT. Beside those counts, a second search from 23 new starts, with another learned potential, offered DFT two further paths. The lowest product was also sought by a second search, from new starts. Paths were only sought at the bonds that have a relay nearby, but products at any of the site's like bonds. Adsorbed forms were then sought again, by 114 relaxations on PET-MAD, this time also keeping those in which a proton passes to a base. DFT relaxed 1 of the new forms.", "clusters": "A value “on a cluster” is the slab's in HSE06-D3(BJ), plus the named method's less HSE06-D3(BJ)'s on H13FN4O2Si3, which is cut from each structure around the reacting atoms, with H on its 9 cut bonds. A gas is its own cluster. Those runs are PySCF's, all-electron and scalar-relativistic (X2C), with density fitting and no counterpoise correction. The functionals are in x2c-TZVPPall with added diffuse functions, and the VV10 and rVV10 terms are evaluated on densities that were converged without them. CCSD(T) is on restricted Hartree–Fock orbitals in x2c-TZVPPall, with a frozen core, and without the empty natural orbitals that MP2 and HSE06 hardly fill. MP2 adds those orbitals and the step to x2c-QZVPPall with diffuse functions, without extrapolating. Whatever the cluster leaves out, such as most of a molecule's binding by dispersion, stays the hybrid's. As a test of the cut, the change from r²SCAN+rVV10 to HSE06-D3(BJ) in the barrier differs by 0.01 eV between cluster and slab, or 1% of that value. In six steps of deposition, ωB97M-V's values on a cluster lay a mean 0.07 eV (6%) from its values on the whole slab in our DFT code, mostly binding more, and 0.19 eV (25%) for one adsorption.", "zero_point_terms": "They are harmonic, from the vibrations of 13 atoms at and around the reacting bonds, with all the others held. DFT's are from central differences of 0.03 Å, which soften the turning of an X–H, so that a free H₂'s or HF's reads up to about 200i cm⁻¹. "}, "known_errors": ["Where 17 saddles from the same search were set against experiments, mostly for small molecules on silicon and metals, r²SCAN+rVV10's energy from the gas was off by 0.38 eV on average (70% of their mean size), and too low in 16. Against seven measured activation energies of eliminations from silanes, halodisilanes and germanes in the gas, r²SCAN+rVV10 with zero-point terms was off by 0.18 eV on average (8%), and missed our mark on the changes between like reactions (0.28 eV off, or about 100% of their mean size). On those molecules ωB97M-V (7%) and CCSD(T) (5%) met our marks. The highest step of one atom's removal didn't predict the measured activation energies of eight whole etches of Si and SiO₂, and missed our mark. Three of those, all by halogens or their atoms, had a stage for which no path to a stable product was found, and the other five were off by 0.8 eV on average (about 80%). These checks, and any counts of repeated searches, are from calculations in our DFT code, another code. The quickest 26 of 28 steps that were searched afresh in both codes had the same sort of outcome, though in one a search found only a part of the path. Their r²SCAN+rVV10 barriers and other energies differed by a mean 0.018 eV (under 2%), and by at most 0.05 eV but for two reaction energies (0.13 and 0.28 eV), whose searches probably found different products. The other 2 weren't compared.", "In a random 44 steps with a whole barrier, a harder search from another seed moved that by a mean 0.04 eV (3%), and lowered no highest saddle by over 0.05 eV, but in two it found only a barrier 0.3 or 0.5 eV (5 or 48%) higher. Of eight with a partial or stray path, it lowered one by 1.05 eV (75% of those barriers' mean). Of 11 with no barrier, it gave a saddle in one. ", "Energies are electronic ones, extrapolated to no smearing, with no zero-point, thermal or entropy terms and no spin–orbit coupling. They hold for this slab and coverage, and the slab's size wasn't varied for this case.", "A lower adsorbed form may still lie nearby. "], "reacting_bonds": {"mechanism_searched": "The reacting Si atom gains F, and its N gains H. The proton goes by way of a neighbouring group of the surface, which takes it and gives up one of its own. The learned potential found no product in which those two stay apart, so they may keep a dative bond (···).", "site_and_mechanism": "by a relay", "bonds_to_form": ["Si85–F151", "O140–H152", "N99–H143"], "bonds_to_break": ["F151–H152", "O140–H143"], "bonds_free_to_break_or_stay": ["Si85–N99"]}, "outcome": "Two saddles were found on the path.", "values": [{"quantity": "barrier", "definition": "The energy of saddle 2 less that of the path's start. It's the path's largest rise from a minimum to a later saddle.", "eV": {"r²SCAN+rVV10": 1.06, "CCSD(T) on a cluster": 1.14, "HSE06-D3(BJ)": 1.18, "rev-vdW-DF2": 1.04, "RPBE": 1.33, "ωB97M-V on a cluster": 1.05}, "agreement": "The slab's 3 methods with dispersion span 0.14 eV, or 13% of r²SCAN+rVV10's value.", "zero_point_term_to_add_eV": {"r²SCAN+rVV10": 0.05}}, {"quantity": "saddle's energy from the gas", "definition": "The energy of saddle 2 less that of the reactants apart. It's negative where the saddle lies below the gas's level.", "eV": {"r²SCAN+rVV10": 0.47, "CCSD(T) on a cluster": 0.75, "HSE06-D3(BJ)": 0.69, "rev-vdW-DF2": 0.53, "RPBE": 1.12, "ωB97M-V on a cluster": 0.62}, "agreement": "The slab's 3 methods with dispersion agree on the sign, and span 0.22 eV, or 47% of r²SCAN+rVV10's value. RPBE, without dispersion, has the same sign as r²SCAN+rVV10.", "zero_point_term_to_add_eV": {"r²SCAN+rVV10": 0.12}}, {"quantity": "reverse barrier", "definition": "The energy of saddle 2 less that of the path's end. It's the largest such rise on the way back from the path's end.", "eV": {"r²SCAN+rVV10": 0.15, "CCSD(T) on a cluster": 0.23, "HSE06-D3(BJ)": 0.18, "rev-vdW-DF2": 0.14, "RPBE": 0.14, "ωB97M-V on a cluster": 0.18}, "agreement": "The slab's 3 methods with dispersion span 0.04 eV, or 27% of r²SCAN+rVV10's value.", "zero_point_term_to_add_eV": {"r²SCAN+rVV10": -0.01}}, {"quantity": "adsorption energy", "definition": "The energy of the path's start less that of the reactants apart. It's negative where the gas binds, before it reacts. Only places near the reacting sites were searched.", "eV": {"r²SCAN+rVV10": -0.59, "CCSD(T) on a cluster": -0.39, "HSE06-D3(BJ)": -0.49, "rev-vdW-DF2": -0.51, "RPBE": -0.21, "ωB97M-V on a cluster": -0.43}, "agreement": "The slab's 3 methods with dispersion agree on the sign, and span 0.10 eV, or 17% of r²SCAN+rVV10's value. RPBE, without dispersion, has the same sign as r²SCAN+rVV10.", "zero_point_term_to_add_eV": {"r²SCAN+rVV10": 0.07}}, {"quantity": "reaction energy", "definition": "The energy of the path's end less that of the reactants apart. It's negative where the step releases energy. The product is the minimum in which this path ends, and may not be the lowest.", "eV": {"r²SCAN+rVV10": 0.33, "CCSD(T) on a cluster": 0.52, "HSE06-D3(BJ)": 0.51, "rev-vdW-DF2": 0.39, "RPBE": 0.98, "ωB97M-V on a cluster": 0.44}, "agreement": "The slab's 3 methods with dispersion agree on the sign, and span 0.18 eV, or 55% of r²SCAN+rVV10's value. RPBE, without dispersion, has the same sign as r²SCAN+rVV10.", "zero_point_term_to_add_eV": {"r²SCAN+rVV10": 0.13}}, {"quantity": "reaction energy to the lowest product found", "definition": "The same equation's energy, to the lowest product found, which was built from another halogen's product of this step, and relaxed by DFT. No path to that product was calculated. This case's series take this value. In it Si85 is bonded to F151, O133, N94, N79 and N99; N99 is bonded to H152, H132, Si72 and Si85; F151 is bonded to Si85; H152 is bonded to N99.", "eV": {"r²SCAN+rVV10": 0.21, "HSE06-D3(BJ)": 0.4, "rev-vdW-DF2": 0.3, "RPBE": 0.84}, "agreement": "The slab's 3 methods with dispersion agree on the sign, and span 0.19 eV, or 90% of r²SCAN+rVV10's value. RPBE, without dispersion, has the same sign as r²SCAN+rVV10."}], "rate_constants": {"about": "log₁₀ of rates in s⁻¹ over one saddle at one site, by harmonic transition-state theory. Each takes its method's energies, and r²SCAN+rVV10's quantum vibrations of the atoms that the zero-point terms cover, with those under 50 cm⁻¹ raised to that. The spread is that of the methods with dispersion. It isn't the whole error, since tunnelling, other paths, anharmonic motion and the other atoms' entropy are left out. None is given where a barrier is too low for the theory, or from a molecule that the method binds by under 3kT. They haven't been checked against measurements, and aren't rates of growth or etching.", "tables": [{"of": "From the gas over saddle 2. It's for a free site and an ideal gas at 1 Torr, and holds while adsorbed molecules mostly desorb again. None is given where they would mostly fill the site.", "rates": [{"celsius": 25, "log10_per_second": {"r²SCAN+rVV10": -7.3, "CCSD(T) on a cluster": -12.0, "HSE06-D3(BJ)": -10.9, "rev-vdW-DF2": -8.2, "RPBE": -18.2, "ωB97M-V on a cluster": -9.8}, "spread_in_decades": 4.7}, {"celsius": 250, "log10_per_second": {"r²SCAN+rVV10": -3.2, "CCSD(T) on a cluster": -5.9, "HSE06-D3(BJ)": -5.3, "rev-vdW-DF2": -3.7, "RPBE": -9.4, "ωB97M-V on a cluster": -4.6}, "spread_in_decades": 2.7}, {"celsius": 600, "log10_per_second": {"r²SCAN+rVV10": -1.0, "CCSD(T) on a cluster": -2.6, "HSE06-D3(BJ)": -2.3, "rev-vdW-DF2": -1.3, "RPBE": -4.8, "ωB97M-V on a cluster": -1.9}, "spread_in_decades": 1.6}]}, {"of": "From the path's start over saddle 2. The molecule can desorb instead, so this doesn't rank gases by how readily they react.", "rates": [{"celsius": 25, "log10_per_second": {"r²SCAN+rVV10": -6.5, "CCSD(T) on a cluster": -7.9, "HSE06-D3(BJ)": -8.5, "rev-vdW-DF2": -6.1, "RPBE": -11.0, "ωB97M-V on a cluster": -6.3}, "spread_in_decades": 2.4}, {"celsius": 250, "log10_per_second": {"r²SCAN+rVV10": 1.6, "CCSD(T) on a cluster": 0.8, "HSE06-D3(BJ)": 0.5, "rev-vdW-DF2": 1.8, "RPBE": -1.0, "ωB97M-V on a cluster": 1.7}, "spread_in_decades": 1.3}, {"celsius": 600, "log10_per_second": {"r²SCAN+rVV10": 5.9, "CCSD(T) on a cluster": 5.4, "HSE06-D3(BJ)": 5.2, "rev-vdW-DF2": 6.0, "RPBE": null, "ωB97M-V on a cluster": 6.0}, "spread_in_decades": 0.8}]}, {"of": "Backwards from the path's end over saddle 2.", "rates": [{"celsius": 25, "log10_per_second": {"r²SCAN+rVV10": 9.9, "CCSD(T) on a cluster": 8.5, "HSE06-D3(BJ)": 9.3, "rev-vdW-DF2": 9.9, "RPBE": 9.9, "ωB97M-V on a cluster": 9.3}, "spread_in_decades": 1.4}, {"celsius": 250, "log10_per_second": {"r²SCAN+rVV10": 10.9, "CCSD(T) on a cluster": 10.1, "HSE06-D3(BJ)": 10.5, "rev-vdW-DF2": 10.9, "RPBE": 10.9, "ωB97M-V on a cluster": 10.5}, "spread_in_decades": 0.8}, {"celsius": 600, "log10_per_second": {"r²SCAN+rVV10": 11.4, "CCSD(T) on a cluster": 10.9, "HSE06-D3(BJ)": 11.2, "rev-vdW-DF2": 11.4, "RPBE": 11.4, "ωB97M-V on a cluster": 11.2}, "spread_in_decades": 0.5}]}]}, "states": {"about": "All of these are r²SCAN+rVV10's, unless a key names another method. An atom's number is its place in the cell, and a bonded neighbour is any atom within about 1.3 times the sum of the covalent radii, which at a saddle can be a mere contact. Energies count from the surface before the step, with any arriving gas far away. An imaginary wavenumber is from DFT's curvature along a direction that the optimiser's model gave, so its size is roughly a lower limit. Stiff vibrations are the harmonic ones above 1300 cm⁻¹, of the atoms around the reacting bonds alone. A slab's gap and edges are those of the whole thin slab at its k-points, surface states and underside included, so they aren't the material's own. Where a molecule has no bound empty level, its LUMO is a state of its box. The dipole is the whole cell's, and is positive where its positive end is on top. Bader's charges are from VASP's smooth valence density, in basins that critic2 found, and in tests lay up to 0.23 e from those of our DFT code (about 6% of Si's, and 10% of H's). ", "in_order": [{"state": "the surface before the step", "is": "a minimum", "lengths_Å": {"N99–H143": 2.0, "O140–H143": 0.97, "Si85–N99": 1.72}, "stiff_vibrations_per_cm": [3405, 3606, 3616], "bonded_neighbours_Å": {"Si85": "O133 1.63, N99 1.72, N94 1.72, N79 1.74", "N99": "H132 1.02, Si85 1.72, Si72 1.72", "O140": "H143 0.97, Si89 1.63", "H143": "O140 0.97"}, "bader_charges_e": {"Si85": 3.13, "N99": -2.0, "O140": -1.49, "H143": 0.67}, "gap_eV": {"r²SCAN+rVV10": 4.62, "HSE06-D3(BJ)": 5.02}, "band_edges_from_the_vacuum_eV": {"r²SCAN+rVV10": {"highest_filled": -6.62, "lowest_empty": -2.0}, "HSE06-D3(BJ)": {"highest_filled": -7.26, "lowest_empty": -2.24}}, "dipole_e_Å": -1.22, "angles_deg": {"Si85–N99–Si72": 127}}, {"state": "the arriving gas", "is": "a molecule of HF", "lengths_Å": {"F151–H152": 0.92}, "stiff_vibrations_per_cm": [4055], "bonded_neighbours_Å": {"F151": "H152 0.92", "H152": "F151 0.92"}, "bader_charges_e": {"F151": -0.77, "H152": 0.77}, "homo_lumo_gap_eV": {"r²SCAN+rVV10": 9.72, "HSE06-D3(BJ)": 10.73}}, {"state": "the path's start", "is": "a minimum", "energy_eV": -0.59, "lengths_Å": {"Si85–F151": 3.91, "O140–H152": 1.54, "N99–H143": 1.68, "F151–H152": 0.98, "O140–H143": 1.01, "Si85–N99": 1.73}, "stiff_vibrations_per_cm": [1315, 2860, 3015, 3344, 3732], "bonded_neighbours_Å": {"Si85": "O133 1.63, N94 1.72, N99 1.73, N79 1.74", "N99": "H132 1.03, Si85 1.73, Si72 1.74", "O140": "H143 1.01, Si89 1.66", "H143": "O140 1.01", "F151": "H152 0.98", "H152": "F151 0.98"}, "bader_charges_e": {"Si85": 3.13, "N99": -1.99, "O140": -1.48, "H143": 0.65, "F151": -0.81, "H152": 0.76, "sum over the atoms from the gas": -0.05}, "gap_eV": {"r²SCAN+rVV10": 4.63, "HSE06-D3(BJ)": 5.02}, "dipole_e_Å": -1.19}, {"state": "saddle 1", "is": "a saddle", "energy_eV": -0.36, "lengths_Å": {"Si85–F151": 3.61, "O140–H152": 1.27, "N99–H143": 1.18, "F151–H152": 1.09, "O140–H143": 1.35, "Si85–N99": 1.79}, "angles_deg": {"H152–F151–Si85": 83, "N99–Si85–F151": 68, "F151–H152–O140": 169, "H143–O140–H152": 87, "O140–H143–N99": 167, "Si85–N99–H143": 120}, "imaginary_wavenumber_per_cm": 486, "stiff_vibrations_per_cm": [1516, 1578, 1774, 3239, 3452], "bonded_neighbours_Å": {"Si85": "O133 1.61, N94 1.71, N79 1.73, N99 1.79", "N99": "H132 1.03, H143 1.18, Si85 1.79, Si72 1.79", "O140": "Si89 1.62", "H143": "N99 1.18", "F151": "H152 1.09", "H152": "F151 1.09"}, "bader_charges_e": {"Si85": 3.13, "N99": -1.9, "O140": -1.48, "H143": 0.56, "F151": -0.8, "H152": 0.71, "sum over the atoms from the gas": -0.08}, "gap_eV": {"r²SCAN+rVV10": 4.63, "HSE06-D3(BJ)": 5.01}, "dipole_e_Å": -1.31}, {"state": "intermediate 1", "is": "a minimum", "energy_eV": -0.43, "lengths_Å": {"Si85–F151": 3.39, "O140–H152": 1.03, "N99–H143": 1.04, "F151–H152": 1.46, "O140–H143": 1.77, "Si85–N99": 1.82}}, {"state": "saddle 2", "is": "a saddle", "energy_eV": 0.47, "lengths_Å": {"Si85–F151": 2.14, "O140–H152": 0.98, "N99–H143": 1.03, "F151–H152": 1.76, "O140–H143": 1.84, "Si85–N99": 1.83}, "angles_deg": {"H152–F151–Si85": 123, "N99–Si85–F151": 73, "F151–H152–O140": 140, "H143–O140–H152": 65, "O140–H143–N99": 159, "Si85–N99–H143": 106}, "imaginary_wavenumber_per_cm": 222, "stiff_vibrations_per_cm": [1606, 3206, 3279, 3437, 3722], "bonded_neighbours_Å": {"Si85": "O133 1.65, N79 1.75, N94 1.78, N99 1.83, F151 2.14", "N99": "H143 1.03, H132 1.03, Si72 1.81, Si85 1.83", "O140": "H152 0.98, Si89 1.64", "H143": "N99 1.03", "F151": "Si85 2.14", "H152": "O140 0.98"}, "bader_charges_e": {"Si85": 3.12, "N99": -1.84, "O140": -1.49, "H143": 0.55, "F151": -0.85, "H152": 0.68, "sum over the atoms from the gas": -0.17}, "gap_eV": {"r²SCAN+rVV10": 4.62, "HSE06-D3(BJ)": 5.03}, "dipole_e_Å": -1.14}, {"state": "the path's end", "is": "a minimum", "energy_eV": 0.33, "lengths_Å": {"Si85–F151": 1.75, "O140–H152": 0.96, "N99–H143": 1.03, "F151–H152": 2.53, "O140–H143": 1.77, "Si85–N99": 1.87}, "stiff_vibrations_per_cm": [1635, 3184, 3253, 3794, 3797], "bonded_neighbours_Å": {"Si85": "O133 1.68, F151 1.75, N79 1.78, N94 1.84, N99 1.87", "N99": "H132 1.03, H143 1.03, Si72 1.79, Si85 1.87", "O140": "H152 0.96, Si89 1.66", "H143": "N99 1.03", "F151": "Si85 1.75", "H152": "O140 0.96"}, "bader_charges_e": {"Si85": 3.16, "N99": -1.82, "O140": -1.46, "H143": 0.54, "F151": -0.88, "H152": 0.66, "sum over the atoms from the gas": -0.22}, "gap_eV": {"r²SCAN+rVV10": 4.62, "HSE06-D3(BJ)": 5.02}, "dipole_e_Å": -0.97}]}, "structures": {"about": "Positions in Å of the reacting groups and the atoms that hold them, with the vacuum along +z. The minima and saddles are r²SCAN+rVV10's. The slab is periodic in its plane, so two bonded atoms may be printed a cell apart.", "the path's start": "Si72 -1.17 2.42 11.54; N79 1.93 1.38 11.56; Si85 1.52 2.22 13.03; Si89 -2.68 0.20 12.99; N94 2.18 3.80 13.12; N99 -0.20 2.44 12.99; H132 -0.44 3.24 13.58; O133 2.02 1.43 14.36; O140 -2.08 1.06 14.28; H143 -1.29 1.58 13.94; F151 -0.30 -0.20 15.51; H152 -1.09 0.24 15.14", "saddle 1": "Si72 -1.20 2.43 11.51; N79 1.93 1.38 11.56; Si85 1.53 2.19 13.04; Si89 -2.64 0.21 13.03; N94 2.16 3.79 13.11; N99 -0.24 2.43 13.02; H132 -0.42 3.31 13.53; O133 1.96 1.39 14.37; O140 -1.95 1.05 14.24; H143 -0.93 1.72 13.66; F151 -0.16 -0.06 15.28; H152 -1.06 0.41 14.88", "saddle 2": "Si72 -1.22 2.44 11.51; N79 1.89 1.34 11.59; Si85 1.50 2.07 13.14; Si89 -2.69 0.19 13.02; N94 2.13 3.73 13.10; N99 -0.26 2.59 13.03; H132 -0.40 3.52 13.44; O133 2.37 1.54 14.43; O140 -2.17 0.99 14.36; H143 -0.78 1.97 13.67; F151 0.31 0.44 13.87; H152 -1.28 0.66 14.59", "the path's end": "Si72 -1.22 2.45 11.51; N79 1.91 1.34 11.59; Si85 1.46 1.97 13.19; Si89 -2.70 0.19 13.01; N94 2.11 3.69 13.10; N99 -0.29 2.62 13.04; H132 -0.42 3.56 13.43; O133 2.49 1.60 14.46; O140 -2.21 1.09 14.32; H143 -0.85 2.03 13.68; F151 0.52 0.58 13.69; H152 -1.67 0.62 14.96"}, "notes_on_the_results": {"doubts": ["The crystal's own narrow channels run straight through the slab, to its held back. Its lowest empty level lies at its back."]}, "run_times": ["search for the lowest product with the learned potential PET-MAD and D3(BJ), 3 runs (152 atoms): 564 to 701 s each on 16 vCPUs (AMD EPYC).", "search for the step's paths with the learned potential PET-MAD and D3(BJ) (152 atoms): 5,964 s on 16 vCPUs (AMD EPYC).", "starts for a second search with the learned potential PET-MAD and D3(BJ) (152 atoms): 691 s on 8 vCPUs (AMD EPYC).", "searches for saddles and their ends with a learned potential, and not DFT (152 atoms): 88 s on one shared H100.", "single points on a second search's paths with the learned potential PET-MAD and D3(BJ) (152 atoms): 159 s on 4 vCPUs (AMD EPYC).", "first guesses at the step's saddles with the learned potential PET-MAD and D3(BJ) (152 atoms): 560 s on 16 vCPUs (AMD EPYC).", "relaxations with a learned potential, and not DFT (152 atoms): 40 s on one shared H100.", "checks of the proposed structures with the learned potential PET-MAD and D3(BJ) (152 atoms): 33 s on 8 vCPUs (AMD EPYC).", "search for adsorbed complexes with the learned potential PET-MAD and D3(BJ) (152 atoms): 733 s on 16 vCPUs (Intel Xeon).", "single points of a molecule or a capped cluster in HSE06-D3(BJ), ωB97M-V, r²SCAN+rVV10, in a triple-zeta basis, in PySCF, 6 runs (2 to 23 atoms): 10 to 260 s each on 8 vCPUs (AMD EPYC).", "CCSD(T) of a molecule or a capped cluster in a triple-zeta basis, with MP2 in a quadruple-zeta one, in PySCF, 5 runs (21 to 23 atoms): 906 to 1,737 s each on 16 vCPUs (AMD EPYC, Intel Xeon).", "CCSD(T) of a molecule or a capped cluster in a triple-zeta basis, with MP2 in a quadruple-zeta one, in PySCF (2 atoms): 10 s on 8 vCPUs (AMD EPYC)."]}